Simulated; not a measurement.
{"formula": "Ta4Nb", "space_group": "I4/m", "property": "phonon-limited electrical resistivity", "method": {"name": "Harmonic phonons and their coupling to the electrons by linear response in PBEsol, with spin–orbit coupling, and then the Boltzmann equation, whose result our own script scales to the converged plasma energy", "program": "dft", "known_error": "In our tests on 16 heavy metals it gave 0.6 to 1.3 times the measured resistivities, and typically 0.85 times."}, "notes": ["Ta and Nb are ordered here on sites with like surroundings, over which a real sample may mix them at random. The resistivity is the ordered model's. Scattering by disorder is left out, and can far outweigh the phonons', so the disordered alloy's may be many times higher.", "The mesh of phonons stands for a supercell 14 Å wide. The electrons' smearing of 0.4 eV, with which the phonons were calculated, can hide a weak charge-density wave. For the sums over the Fermi surface, the phonons and their coupling were interpolated onto a much denser mesh.", "The resistivity that is given without an axis is the inverse of the conductivity's mean over directions, the mean free path is a mean too, and the plasma energy a root mean square.", "The mean free path isn't scaled to the converged plasma energy, and its convergence with the mesh for the Fermi surface wasn't checked. With an eighth of the points on the mesh for the Fermi surface, the resistivity comes out within 1%, and the wire's differs by under 1%. The full mesh's density of states is within 3% of the converged one. The phonons' own mesh wasn't refined.", "In our tests on 19 superconductors, which were without spin–orbit coupling, λ in PBEsol missed the value inferred from experiment by a factor of 1.4 on average.", "It's in PBEsol since we don't run r²SCAN's linear response with spin–orbit coupling."], "caution": "Some of these results are doubtful; see the notes after them.", "structure": {"cell": {"a": 7.381, "c": 3.311}, "sites": [["Ta", "8h", 0.2027, 0.4036, 0], ["Nb", "2a", 0, 0, 0]], "relaxed_in": "r²SCAN", "starting_structure": "a guess, made by putting other elements into another crystal's structure, and relaxing or resizing it with learned potentials"}, "values": {"resistivity_300K_microohm_cm": 19, "resistivity_by_axis_300K_microohm_cm": {"a": 21, "c": 17}, "resistivity_rise_300K_percent_per_K": 0.35, "resistivity_77K_microohm_cm": 3.5, "resistivity_of_8nm_wire_along_best_of_three_axes_300K_microohm_cm": 22, "current_weighted_mean_free_path_300K_nm": 2.7, "drude_lifetime_300K_fs": 4.4, "electronic_thermal_conductivity_by_wiedemann_franz_300K_W_per_m_K": 38, "plasma_energy_eV": 7.6, "plasma_energy_by_axis_eV": {"a": 7.3, "c": 8.1}, "root_mean_square_fermi_speed_1e6_m_per_s": 0.54, "states_of_both_spins_at_fermi_level_per_eV_per_atom": 1.34, "electron_phonon_coupling_lambda": 1.0, "transport_electron_phonon_coupling": 0.96, "phonon_energy_below_which_half_of_the_transport_coupling_lies_meV": 13, "phonon_energy_below_which_half_of_the_resistivity_at_77K_lies_meV": 12}, "ground_state": {"method": "r²SCAN", "program": "dft", "energy_above_hull_meV_per_atom": 8, "magnetic_order": "none"}, "notes_on_the_results": {"notes": ["The values aren't for the structure given, but for the one to which it relaxes again in PBEsol without spin–orbit coupling, where its volume is 2.3% smaller.", "In μΩ cm, the resistivity is 1207 times the transport coupling, λ_tr, over the square of the plasma energy in eV, times 0.97 for how fully 300 K excites the phonons, and times 0.99 for the rest: the current favours the states that scatter least, and the bands change within kT of the Fermi level. The rise with temperature and the value at 77 K are by Ziman's formula, which at 77 K lay 10 to 80% above the full Boltzmann equation in our tests.", "The mean free path is so short that a real crystal's resistivity would begin to saturate, below the value given. The wire is a square one along c, the best of three directions at right angles, whose walls scatter every electron diffusely. Wires in other directions may differ: in our two tests on cubic metals, they gave up to 7% more in NiAl, and about twice as much in ReO₃."]}, "run_times": {"this_property": ["PBEsol single point, 2 runs (5 atoms): 7 s (160 k-points) and 10 s (1,029 k-points) on 4 vCPUs (Intel Xeon).", "PBEsol relaxation, 2 runs (5 atoms, 5 steps): 14 s (1,029 k-points) and 17 s (375 k-points) on 4 vCPUs (Intel Xeon).", "PBEsol+SOC DFPT electron–phonon coupling with its ground state, Boltzmann resistivity and Eliashberg equations (5 atoms, 192 k-points, 24-point q-mesh, 5,184-point fine k- and q-mesh): 46 min on 60 vCPUs (Intel Xeon).", "Together these used 46 vCPU-hours."]}}